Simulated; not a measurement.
{"formula": "Ba2MgWO6", "space_group": "Fm-3m", "property": "a first look at the phonon spectrum and its stability", "method": {"name": "harmonic phonons in a learned potential, starting from the crystal as relaxed in r²SCAN", "program": "the learned potential PET-OMAD", "settings": {"potential": "PET-OMAD"}, "run_in": "PET-OMAD", "by_quantity": ["standard entropy: PET-OMAD, harmonic, on a structure that the potential relaxed and DFT didn't, at 298 K", "heat capacity: PET-OMAD, harmonic, at constant volume, on a structure that the potential relaxed and DFT didn't, at 298 K", "highest phonon at Γ without LO–TO splitting: PET-OMAD, harmonic, on a structure that the potential relaxed and DFT didn't"], "in_general": "The potential, and not DFT, relaxes the crystal. Force constants come from moving each atom in a supercell. A potential has no electric fields or spins, so the LO–TO splitting is missing. In PET-MAD, 14 of 217 non-magnetic crystals known at room temperature have imaginary modes, and nine in ten of the stable ones' entropies lie within 8% of measured ones (CRC Handbook; Robie and Hemingway, 1995). The potential gives the forces, and no DFT is run. Our own scripts relax the crystal, and find the force constants and frequencies at the calculated wavevectors. phonopy interpolates, and the scripts sum over its modes."}, "notes": ["Dispersion: every mode's frequency in cm⁻¹ along three lines from Γ, in the reciprocal axes of the conventional cell, up to the wave that doubles the primitive cell. A point with * is interpolated."], "values": {"has_no_imaginary_phonon_by_a_learned_potential": true, "lowest_optical_phonon_at_Γ_(negative_if_imaginary)_by_a_learned_potential_in_cm⁻¹": 116, "highest_phonon_at_Γ_without_the_LO_shift_by_a_learned_potential_in_cm⁻¹": 800, "lowest_phonon_among_the_waves_that_double_the_cell_(negative_if_imaginary)_by_a_learned_potential_in_cm⁻¹": 77, "most_imaginary_phonon_(negative_or_0_if_there_is_none)_by_a_learned_potential_in_cm⁻¹": 0, "top_of_the_phonon_spectrum_by_a_learned_potential_in_cm⁻¹": 804, "mean_phonon_frequency_by_a_learned_potential_in_cm⁻¹": 312, "ratio_of_the_lowest_phonon_gap's_upper_edge_to_its_lower_(1_if_there_is_no_gap)_by_a_learned_potential": 1.16, "zero-point_energy_by_a_learned_potential_in_meV_per_atom": 57.9, "vibrational_entropy_at_298_K_by_a_learned_potential_in_J/(K·mol_of_atoms)": 22.8, "harmonic_heat_capacity_at_298_K_by_a_learned_potential_in_J/(K·mol_of_atoms)": 20.1}, "structure": {"cell": {"a": 8.113}, "sites": [["Ba", "8c", 0.25, 0.25, 0.25], ["Mg", "4a", 0, 0, 0], ["W", "4b", 0.5, 0.5, 0.5], ["O", "24e", 0.262, 0, 0]], "relaxed_in": "r²SCAN", "starting_structure": "a measured one from the Crystallography Open Database"}, "notes_on_the_results": {"notes": ["Harmonic phonons in the learned potential PET-OMAD, which learned PBEsol, from moving each atom in a supercell at least 11 Å across. The potential itself relaxed the crystal, to 13.21 Å³ per atom, and every value here is for that structure, which DFT didn't relax. The potential has no electric fields, so a polar insulator's LO–TO splitting is missing, and the top of its spectrum may be too low.", "Stability: no mode is imaginary at the wavevectors that were calculated, and the interpolation finds none between them, though it can miss a weak instability to a uniform strain.", "At Γ the optical modes are at 116 (×3), 126 (×3), 129 (×3), 251 (×3), 285 (×3), 323 (×3), 409 (×3), 555 (×2), 588 (×3) and 800 cm⁻¹. The whole spectrum's top is 804 cm⁻¹.", "On the zone's boundary, where a wave doubles the cell, the lowest mode at each point is 77 cm⁻¹ at L and 85 cm⁻¹ at X. The softest has 64% of its kinetic energy on Ba and 28% on W, and moves the atoms mostly across the wavevector. Ba moves furthest.", "Branches, with each element's share of their kinetic energy: 24 from 0 to 457 cm⁻¹ (51% O, 25% Ba, 12% Mg, 12% W); 5 from 528 to 703 cm⁻¹ (97% O); 1 from 784 to 804 cm⁻¹ (99% O). The widest gap between them spans 81 cm⁻¹. The lowest gap runs from 457 to 528 cm⁻¹, and the frequency of its upper edge is 1.16 times that of its lower edge.", "The mean frequency is 312 cm⁻¹. By element it is 107 for Ba, 307 for Mg, 190 for W and 401 for O. At 298 K the root-mean-square displacement along one axis is 0.076 Å for Ba, 0.069 Å for Mg, 0.053 Å for W and 0.083 Å for O.", "The zero-point energy is 57.9 meV per atom, and the vibrational free energy, with it, is 25 meV per atom at 298 K, −73 at 600 K and −259 at 1000 K. At 298 K the entropy is 22.8 and the heat capacity at constant volume 20.1 J/(K·mol of atoms), which is 81% of 3R. These leave out anharmonicity, thermal expansion and any part of the electrons or spins.", "Along (ζ, 0, 0), ζ = 0: 0 (×3), 116 (×3), 126 (×3), 129 (×3), 251 (×3), 285 (×3), 323 (×3), 409 (×3), 555 (×2), 588 (×3), 800; ζ = 1/2*: 70 (×2), 99, 101 (×2), 104, 133 (×2), 142, 156, 182 (×2), 263 (×2), 272, 289, 293 (×2), 330 (×2), 382, 408 (×2), 428, 552, 560, 584 (×2), 649, 801; ζ = 1: 85 (×2), 91, 93 (×2), 134 (×2), 142, 146, 156, 244 (×2), 255 (×2), 277, 289 (×2), 290, 369 (×2), 376 (×2), 436, 445, 564, 580 (×2), 598, 689, 784.", "Along (ζ, ζ, 0), ζ = 0: as above; ζ = 1/2*: 75, 87, 91, 100, 102, 118, 139, 139, 157, 180, 186, 196, 248, 278, 279, 294, 301, 325, 326, 339, 377, 393, 427, 446, 528, 564, 585, 607, 684, 797; ζ = 1: 85 (×2), 91, 93 (×2), 134 (×2), 142, 146, 156, 244 (×2), 255 (×2), 277, 289 (×2), 290, 369 (×2), 376 (×2), 436, 445, 564, 580 (×2), 598, 689, 784.", "Along (ζ, ζ, ζ), ζ = 0: as above; ζ = 1/4*: 55 (×2), 97, 101, 108 (×2), 134 (×2), 145, 149, 163 (×2), 243, 272 (×2), 299 (×2), 316, 317 (×2), 361, 404 (×2), 434, 540 (×2), 599 (×2), 636, 804; ζ = 1/2: 77 (×2), 91, 100 (×2), 119, 140 (×2), 162, 179, 190 (×2), 227, 283 (×2), 313 (×2), 313, 328 (×2), 393 (×2), 413, 457, 529 (×2), 606 (×2), 703, 793."]}, "run_times": {"this_calculation": ["The learned potential PET-OMAD, relaxation, and finite-displacement phonons in a supercell (80 atoms, 60 displacements): 18 s on 4 vCPUs (AMD EPYC).", "phonopy, phonon spectrum and thermal properties from given force constants (10 atoms): 2 s on 4 vCPUs (AMD EPYC).", "phonopy, phonon dispersion from given force constants (10 atoms): 2 s on 4 vCPUs (AMD EPYC).", "Together these used 88 vCPU-seconds."]}}